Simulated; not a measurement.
{"formula": "AgInSe2", "space_group": "Pna2_1", "property": "refractive index and optical absorption", "method": {"name": "r²SCAN+rVV10 by independent particles, moved to HSE06's gap, without excitons, local fields, phonons or spin–orbit coupling", "program": "dft", "known_error": "In our tests on 54 crystals with direct gaps over 1.2 eV, it missed the refractive index measured below the gap by 3% on average, while Abbe numbers were about a quarter too high, and absorption near the edge was often only half the measured."}, "notes": ["The onsets share the error of HSE06's gap. In our tests on 80 compounds of Cu or Ag, HSE06 missed the measured gap by 0.35 eV on average, and was usually too narrow.", "The remaining notes are on the crystal's structure and ground state.", "r²SCAN+rVV10 puts Cu's and Ag's filled d levels too high, so such a compound's gap is typically 0.6 to 1.1 eV too narrow, and can close."], "caution": "Some of these results are doubtful; see the notes after them.", "values": {"refractive_index_at_long_wavelengths": 2.71, "electronic_permittivity": 7.33, "refractive_index_at_589_nm": 2.82, "refractive_index_at_589_nm_by_polarisation": {"along a": 2.79, "along b": 2.84, "along c": 2.83}, "birefringence_at_long_wavelengths": 0.014, "birefringence_at_589_nm": 0.05, "abbe_number": null, "onset_of_direct_absorption_at_1_per_μm_eV": 1.12, "onset_above_band_gap_eV": 0.07, "onset_of_direct_absorption_at_10_per_μm_eV": 2.51, "direct_absorption_at_589_nm_per_μm": 7.6, "efficiency_of_an_ideal_solar_cell_0.5_μm_thick_by_direct_absorption_percent": 30.0}, "measured": ["Measured on AgInSe2 (I-42d): electronic permittivity 7.2 (298 K).", "Measured on AgInSe2 (chalcopyrite, I-42d): electronic permittivity 7.2.", "Measured on AgInSe2 (chalcopyrite, I-42d): refractive index 2.62 (at 10600 nm).", "Measured on AgInSe2 (I-42d): refractive index 2.6251 (at 10000 nm, in the basal plane).", "Measured on AgInSe2 (I-42d): refractive index 2.8453 (at 1100 nm, along c, 298 K).", "Measured on AgInSe2 (I-42d): refractive index 2.6992 (at 1600 nm, in the basal plane, 298 K).", "Measured on AgInSe2 (I-42d): refractive index 2.6274 (at 10000 nm, along c).", "Measured on AgInSe2 (I-42d): refractive index 2.6761 (at 2000 nm, in the basal plane).", "Measured on AgInSe2 (I-42d): size of the birefringence 0.003 (ne > no)."], "structure": {"cell": {"a": 7.324, "b": 8.603, "c": 7.016}, "sites": [["Ag", "4a", 0.092, 0.1224, 0], ["In", "4a", 0.0772, 0.6256, 0.0053], ["Se", "4a", 0.072, 0.626, 0.6342], ["Se", "4a", 0.0867, 0.1253, 0.6249]], "relaxed_in": "r²SCAN+rVV10", "starting_structure": "a calculated one from the Open Quantum Materials Database"}, "ground_state": {"method": "r²SCAN+rVV10", "program": "dft", "energy_above_hull_meV_per_atom": 0, "magnetic_order": "none"}, "notes_on_the_results": {"notes": ["Every transition is moved up by 0.56 eV, which makes the least direct gap 1.04 eV, as in HSE06. That is also its band gap.", "The transition across r²SCAN+rVV10's least direct gap, at Γ, is allowed: its Kane energy 2|p|²/m is 2.38 eV, as a mean over polarisations (7.1 along a, 0.00 along b and 0.00 along c). Another strong transition lies only 0.10 eV higher, and isn't counted.", "Some polarisation reaches 1 per μm at 1.06 eV, and at 1.16 eV all of them do, a spread of 0.10 eV. By axis, it is first reached at 1.06 eV along a, 1.16 eV along b and 1.16 eV along c.", "Up to 8 eV, the mean ε₂, smoothed, has peaks of 6.7 at 4.0 eV, 7.2 at 5.2 eV and 8.0 at 6.0 eV.", "Light of 589 nm lies above the direct gap, so the index there is the real part of a complex one, which we haven't tested and which can change fast with the wavelength. The mean index rises by 0.0563 from 656 to 486 nm, for an Abbe number of 32.3, which doesn't count, since the crystal absorbs at or near those wavelengths.", "Sunlight (AM1.5G) offers 45.9 mA/cm² above the band gap of 1.04 eV, of which a film 500 nm thick on a mirror, with no reflection at its front, absorbs 43.3. With only the radiative loss of a perfect absorber with that gap, a film's efficiency would be 30.0%. That is as uncertain as the absorption near the edge.", "The shift exceeds the gap that it corrects, so the strength of the absorption near the edge is uncertain.", "Spin–orbit coupling, which is left out, narrows the band gap by 0.05 eV, and may move the onsets by as much."]}, "run_times": {"this_property": ["HSE06 single point with band energies (16 atoms, 36 k-points, bands at 2 k-points): 86 s on 16 vCPUs (AMD EPYC).", "r²SCAN+rVV10 single point with independent-particle optics, 2 runs (16 atoms, 72 k-points): 2.1 min (1 k-point for the optics, 21 empty bands) and 28 min (79 empty bands) on 4 vCPUs (AMD EPYC).", "Together these used 2.4 vCPU-hours."]}}